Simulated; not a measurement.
{"formula": "Nd2GeO5", "space_group": "P2_1/c", "property": "band gap", "method": {"name": "HSE06, without phonons or spin–orbit coupling", "program": "our DFT code"}, "notes": ["Real 4f levels can lie within the gap, and absorb light below it.", "The remaining notes are on the crystal's structure and ground state.", "Nd is calculated as trivalent, with its 4f electrons held in the core, so their moment and levels are left out. Its PAW file is pslibrary's, regenerated with an added f projector that was set by agreement with VASP."], "caution": "The crystal's structure or ground state is in some doubt; see the notes after the results.", "values": {"band_gap_eV": 5.69, "gap_type": "direct", "valence_top_at": "Γ", "conduction_bottom_at": "Γ", "least_direct_gap_eV": 5.69}, "structure": {"cell": {"a": 9.501, "b": 7.269, "c": 7.015, "beta": 106.45}, "sites": [["Nd", "4e", 0.0256, 0.1268, 0.2328], ["Nd", "4e", 0.3759, 0.1378, 0.0656], ["Ge", "4e", 0.3001, 0.5894, 0.0313], ["O", "4e", 0.1103, 0.6329, 0.9919], ["O", "4e", 0.1139, 0.1177, 0.9429], ["O", "4e", 0.2892, 0.081, 0.344], ["O", "4e", 0.3848, 0.0508, 0.7341], ["O", "4e", 0.3943, 0.7128, 0.5154]], "relaxed_in": "r²SCAN", "starting_structure": "a calculated one from the Materials Project"}, "ground_state": {"method": "r²SCAN", "program": "our DFT code", "energy_above_hull_meV_per_atom": 0, "band_gap_eV": 4.64, "magnetic_order_without_4f_moments": "none"}, "notes_on_the_results": {"notes": ["The remaining notes are on the crystal's structure and ground state.", "Learned potentials relaxed some other structures of this formula and put them higher, and DFT didn't calculate them, so one may still be lower."], "on_the_method": {"known_error": "In our tests on crystals other than halides to which it gave 4 to 6 eV, HSE06 missed 14 measured band gaps by 0.4 eV on average, nearly always too narrow, and 28 edges of absorption by as much, either way."}}, "run_times": {"this_property": ["Our DFT code, HSE06 single point with band energies (32 atoms, 12 k-points, bands at 8 k-points): 9.6 min on 16 vCPUs (AMD EPYC)."]}}